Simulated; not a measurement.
{"formula": "C18H20N2O4S2", "space_group": "P-1", "property": "effective masses", "method": {"name": "r²SCAN+rVV10 without spin–orbit coupling or phonons, as the bare bands' conductivity masses, averaged over each edge's carriers at 300 K", "program": "The DFT code and BoltzTraP2 26.3.1", "known_error": "We have no test on crystals of molecules, whose masses depend strongly on the functional, and whose real carriers often hop as small polarons."}, "notes": ["A carrier's mass is the harmonic mean over directions.", "The distance to the next band is the least at one k-point, among the states within 0.1 eV of the edge.", "Coordinates of k are in the reciprocal axes of the conventional cell.", "The remaining notes are on the crystal's structure and ground state.", "In a crystal of molecules, the gap in r²SCAN+rVV10 was typically 35 to 45% narrower than by G₀W₀ in our tests."], "values": {"electron_mass_mₑ": 3.0, "electron_masses_by_direction_mₑ": {"at 15° from [110]": 1.4, "at 22° from [1−10]": 4.0, "at 3° from the normal to the ab plane": 20}, "electron_density_of_states_mass_mₑ": 3.3, "effective_density_of_conduction_states_at_300_K_per_cm3": 1.5e+20, "conduction_bottom_at": "zone-boundary point k = (0, 0.5, −0.5)", "distance_to_the_next_conduction_band_eV": 0.37, "hole_mass_mₑ": 2.1, "hole_masses_by_direction_mₑ": {"at 3° from [11−1]": 0.91, "at 7° from [1−1−1]": 3.6, "at 15° from [101]": 13}, "hole_density_of_states_mass_mₑ": 3.0, "effective_density_of_valence_states_at_300_K_per_cm3": 1.3e+20, "valence_top_at": "zone-boundary point k = (0.5, 0, 0.5)", "distance_to_the_next_valence_band_eV": 0.23}, "structure": {"cell": {"a": 6.837, "b": 7.888, "c": 8.526, "alpha": 90.67, "beta": 68.83, "gamma": 88.21}, "sites": [["C", "2i", 0.0276, 0.066, 0.1738], ["C", "2i", 0.0696, 0.18, 0.6568], ["C", "2i", 0.116, 0.057, 0.7555], ["C", "2i", 0.1165, 0.8192, 0.3741], ["C", "2i", 0.1711, 0.5016, 0.7315], ["C", "2i", 0.2181, 0.0653, 0.2001], ["C", "2i", 0.2593, 0.943, 0.3024], ["C", "2i", 0.3789, 0.1874, 0.1206], ["C", "2i", 0.4678, 0.5871, 0.0446], ["H", "2i", -0.0036, 0.1619, 0.0952], ["H", "2i", 0.0115, 0.5457, 0.7492], ["H", "2i", 0.1503, 0.7226, 0.4508], ["H", "2i", 0.1819, 0.4475, 0.8456], ["H", "2i", 0.2619, 0.0605, 0.7781], ["H", "2i", 0.2816, 0.6027, 0.6849], ["H", "2i", 0.3241, 0.6358, 0.0276], ["H", "2i", 0.4042, 0.943, 0.3266], ["H", "2i", 0.4321, 0.5718, 0.1793], ["H", "2i", 0.5212, 0.1752, 0.1522], ["O", "2i", 0.2177, 0.405, 0.4244], ["O", "2i", 0.4572, 0.2762, 0.5542], ["N", "2i", 0.3606, 0.2997, 0.0206], ["S", "2i", 0.2495, 0.3415, 0.5721]], "relaxed_in": "r²SCAN+rVV10", "starting_structure": "a measured one from the Crystallography Open Database"}, "ground_state": {"method": "r²SCAN+rVV10", "program": "dft", "energy_above_hull_meV_per_atom": 231, "magnetic_order": "none"}, "notes_on_the_results": {"notes": ["The remaining notes are on the crystal's structure and ground state.", "Its volume ends 7% smaller than in the measured structure from which it began. The calculation leaves out thermal and zero-point expansion."]}, "run_times": {"this_property": ["r²SCAN+rVV10 single point with band energies, 5 runs (46 atoms, 24 k-points): from 15 s (bands at 74 k-points) to 31 s (bands at 320 k-points) on 16 vCPUs (AMD EPYC), summing to 1.9 min.", "BoltzTraP2, band interpolation and Boltzmann transport (46 atoms, 6 bands, 589 irreducible k-points): 5 s on 4 vCPUs (AMD EPYC).", "Together these used 32 vCPU-minutes."]}}